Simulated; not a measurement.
{"formula": "Zr6Zn5Al", "space_group": "Immm", "property": "Bader charges", "method": {"name": "r²SCAN, with Bader's analysis of the density", "program": "our DFT code", "known_error": "In our tests on over 100 crystals, our DFT code's and VASP's mean charges of an element differed by 0.01 e in the median, and by about 0.3 e at most, in perchlorates, where our DFT code's match a calculation with all the electrons."}, "notes": ["Sites are numbered by element in the order of the structure's list, and are given only where an element's atoms differ by 0.05 e or more.", "A Bader charge is not an oxidation state: in a salt it's usually smaller, and in an alloy it also counts how the atoms share the space.", "Our own script averages the atoms' charges, and gives any maximum of the density on a bond between two like atoms of a non-metal or metalloid to those atoms.", "Electrons between the atoms, as in an electride, count as an atom's unless the density has a maximum there."], "values": {"mean_charges_e": {"Zr": 1.04, "Zn": -1.04, "Al": -1.05}, "charges_of_unlike_sites_e": {"Zn1": -1.02, "Zn2": -1.09, "Zn3": -1.01}, "mean_basin_volumes_Å3": {"Zr": 17.1, "Zn": 19.6, "Al": 21.6}}, "structure": {"cell": {"a": 4.694, "b": 6.729, "c": 14.081}, "sites": [["Zr", "4g", 0, 0.2453, 0], ["Zr", "8l", 0, 0.2522, 0.3319], ["Zn", "2b", 0, 0.5, 0.5], ["Zn", "4i", 0, 0, 0.1672], ["Zn", "4j", 0.5, 0, 0.3343], ["Al", "2c", 0.5, 0.5, 0]], "relaxed_in": "r²SCAN", "starting_structure": "a calculated one from the Alexandria database"}, "ground_state": {"method": "r²SCAN", "program": "our DFT code", "energy_above_hull_meV_per_atom": 34, "magnetic_order": "none"}, "run_times": {"this_property": ["Our DFT code, r²SCAN single point with Bader charges (12 atoms, 432 k-points): 10 s on 16 vCPUs (AMD EPYC)."]}}